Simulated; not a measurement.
{"formula": "MgZn2MoN4", "space_group": "I-42m", "property": "dielectric response", "method": {"name": "r²SCAN perturbation theory, at 0 K", "program": "dft", "known_error": "In our tests against measurements, in r²SCAN, electronic permittivities over 5, in transition metals' compounds, were typically 16% too high (12 crystals), and static ones under 20 in those compounds were 13% off (10, mostly measured at room temperature)."}, "notes": ["The indices and the reflectance, at normal incidence, hold well below the gap and above the vibrations, and the polarisability is by Clausius and Mossotti's relation. A single permittivity is a mean over directions, and the single index and the reflectance follow from the mean electronic permittivity. The principal indices are listed lowest first, and the birefringence is their spread.", "Tensors have x along a and y in the plane of a and b, and a Born tensor is that of the atom at its site's listed position, with a row for each direction of the field.", "The listed frequencies are harmonic, at Γ and transverse, with each degenerate set given once. Stability away from Γ wasn't calculated.", "The static permittivity is for a cell that keeps its shape, so it leaves out any part from a piezoelectric strain.", "The remaining notes are on the crystal's structure and ground state.", "The gap in r²SCAN is typically 20 to 30% too narrow, by our tests."], "caution": "Some of these results are doubtful; see the notes after them.", "values": {"static_permittivity": 13.0, "electronic_permittivity": 6.45, "ionic_permittivity": 6.5, "refractive_index": 2.54, "principal_refractive_indices": [2.472, 2.472, 2.671], "birefringence": 0.199, "reflectance_below_the_gap": 0.189, "electronic_polarisability_Å3_per_formula_unit": 15.1, "static_permittivity_tensor": [[11.9, 0, 0], [0, 11.9, 0], [0, 0, 15.0]], "electronic_permittivity_tensor": [[6.11, 0, 0], [0, 6.11, 0], [0, 0, 7.13]], "born_charges_e": [{"site": "Mg", "mean": 2.19, "tensor": [[2.65, 0, 0], [0, 2.65, 0], [0, 0, 1.28]]}, {"site": "Zn", "mean": 2.2, "tensor": [[1.96, 0.57, 0], [-0.57, 1.96, 0], [0, 0, 2.68]]}, {"site": "Mo", "mean": 4.01, "tensor": [[3.71, 0, 0], [0, 3.71, 0], [0, 0, 4.6]]}, {"site": "N", "mean": -2.65, "tensor": [[-2.57, -0.75, 1.07], [-0.75, -2.57, 1.07], [1.17, 1.17, -2.81]]}], "infrared_active_frequencies_cm-1": [178, 185, 229, 264, 314, 452, 471, 473, 693, 694], "permittivity_that_each_adds": [0.47, 0.03, 0.95, 0.31, 1.03, 0.69, 0.52, 0.3, 0.84, 1.36], "other_optical_frequencies_cm-1": [155, 496, 530, 544, 860], "highest_polar_longitudinal_frequency_cm-1": 826}, "structure": {"cell": {"a": 4.69, "c": 8.945}, "sites": [["Mg", "2a", 0, 0, 0], ["Zn", "4d", 0, 0.5, 0.25], ["Mo", "2b", 0, 0, 0.5], ["N", "8i", 0.23, 0.23, 0.3803]], "relaxed_in": "r²SCAN", "starting_structure": "a calculated one from the Alexandria database"}, "ground_state": {"method": "r²SCAN", "program": "dft", "energy_above_hull_meV_per_atom": 12, "magnetic_order": "none"}, "notes_on_the_results": {"notes": ["The k-mesh may be coarse for the vibrations. It wasn't refined further, since a small error in their forces would change the static permittivity by under 4%.", "Of the 6.50 that the ions add to the mean permittivity, 1.36 comes from the vibration at 694 cm⁻¹ (kinetic energy 83% N and 17% Mo), 1.03 from that at 314 cm⁻¹ (54% Mg, 23% N and 18% Mo) and 0.95 from that at 229 cm⁻¹ (46% Mo, 31% Zn, 12% Mg and 11% N). The lowest vibration that adds 0.1 or more is at 178 cm⁻¹ (51% Zn, 26% Mo, 12% N and 11% Mg), and adds 0.47. The polar vibrations' mean frequency, weighted by what each adds and taken over inverse squares, is 328 cm⁻¹.", "The lowest optical vibration's kinetic energy is 97% Zn, and the highest one's 100% N."]}, "run_times": {"this_property": ["r²SCAN DFPT Γ-point phonons, permittivity and Born charges with their ground state (8 atoms, 147 k-points, further k-points of its own for the field's response): 23 s on 16 vCPUs (Intel Xeon)."]}}